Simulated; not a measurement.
{"formula": "NaCeTe2", "space_group": "R-3m", "property": "magnetic ordering temperature, exchange couplings and magnons", "method": {"name": "r²SCAN linear response, with a classical Monte Carlo", "program": "The DFT code and UppASD 6.0.2", "known_error": "Our tests had too few crystals with such spins to give its error."}, "notes": ["These values belong to the calculated collinear order, which may well not be the real one, and another order would have others.", "The spins are turned slightly, with all the electrons free to relax, and the energy is mapped on E = −Σ J e·e over pairs of unit vectors, so a positive J favours parallel spins.", "The response is on a k-mesh of 135 points, with 92 empty bands and a smearing of 0.05 eV.", "The Curie–Weiss temperature is much rougher than an ordering temperature, and can have the wrong sign where couplings compete.", "With the same couplings, quantum spins S would have mean-field and Curie–Weiss temperatures (S + 1)/S times as large as these classical ones.", "The remaining notes are on the crystal's structure and ground state.", "r²SCAN leaves the 4f electron of trivalent Ce at the Fermi level, which can make an insulator a metal. A partly filled 4f shell has several states in r²SCAN, and a calculation can end in one that is up to 0.1 eV per atom above the lowest.", "r²SCAN+rVV10 can choose the wrong magnetic order, or give one to a crystal that really has none."], "caution": "Some of these results are doubtful; see the notes after them.", "values": {"neel_temperature_K": null}, "structure": {"cell": {"a": 4.578, "c": 22.165}, "sites": [["Na", "3a", 0, 0, 0], ["Ce", "3b", 0, 0, 0.5], ["Te", "6c", 0, 0, 0.2478]], "relaxed_in": "r²SCAN+rVV10", "starting_structure": "a calculated one from the Open Quantum Materials Database"}, "ground_state": {"method": "r²SCAN+rVV10", "program": "dft", "energy_above_hull_meV_per_atom": 0, "magnetic_order": "antiferromagnetic", "kind_of_order_is_decided_in_this_method": false}, "notes_on_the_results": {"notes": ["Because of the f moments of Ce, none of the figures below is given as a value.", "In this calculation it is an insulator. Its spins are Ce 1.01 μB, with what they induce around them. Spin–orbit coupling is left out, and the functional describes the f moments of Ce badly, so what follows may be far from the truth.", "The chief couplings in meV, each with the first atom's number of such neighbours and how their spins lie: Ce–Ce −0.26 (6 at 4.58 Å, 67% opposed), +0.02 (6 at 7.93 Å, 67% opposed), −0.02 (6 at 9.08 Å, opposed), −0.04 (6 at 9.16 Å, parallel).", "All of one atom's couplings add up to: Ce +0.45 meV. In such a sum each counts as positive where it favours this order. The model fades them out between 7 and 14 Å, and each sum is of the faded ones, though the chief couplings are given whole. Pairs that the crystal's symmetry relates have different couplings in this order, which no Heisenberg model on a rigid lattice would give. The couplings are therefore averaged, and then add up to: Ce +0.41 meV. In the model, parallel spins lie 1.1 meV per spin above this order, with the structure held.", "Cooled in UppASD, the model ends in a spiral or canted state, 0.28 meV per spin below this order. That gain is 58.2% of the cooled state's energy. In that state the Ce–Ce pairs at 4.58 Å that are parallel in this order have a mean cosine of −0.50, and the Ce–Ce pairs at 4.58 Å that are opposed in this order have a mean cosine of −0.50. That is for the averaged couplings. With those that were calculated, a small turn lowers this order's energy markedly, so a canted state or another order may lie lower.", "In a classical Monte Carlo (UppASD) the cooled state orders at 1.5 K, against 3.8 K in mean field. That state isn't the collinear order that was calculated. Couplings from small turns may not hold so far from the calculated order, so they suggest only that turning some spins would lower it. In one direction the order has next to no stiffness, so the Monte Carlo's figure depends much on the shape of the sample that was simulated, and isn't given as a value. The Curie–Weiss temperature is −6.7 K for these classical spins.", "In our tests this response put near neighbours' couplings up to about 4 meV too far in favour of the order that it started from. With couplings as weak as these, that can decide whether the order is stable, and raise its temperature and its magnons' energies and speeds.", "The remaining notes are on the crystal's structure and ground state.", "The magnetic order is undecided, since the states that were compared may fill their orbitals differently.", "Beside the open 4f shell of trivalent Ce, the gap in r²SCAN+rVV10 usually opens at the 4f levels, and one of this size was typically a third of HSE06's in our tests."]}, "run_times": {"this_property": ["r²SCAN single point (8 atoms, 72 k-points, spin-polarised, light settings): 24 s on 4 vCPUs (Intel Xeon).", "r²SCAN single point with exchange couplings (8 atoms, 135 k-points, spin-polarised): 7.0 min on 16 vCPUs (Intel Xeon).", "UppASD, classical Heisenberg Monte Carlo temperature scan with the model's ground state (2 spins and 90 couplings per cell, supercells of some thousands of spins): 33 s on 16 vCPUs (Intel Xeon).", "Together these used 2.0 vCPU-hours."]}}